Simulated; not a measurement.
{"subject": "A step of wet etching: the Ge–Ge bond of Ge(GeH₃)₃–GeH₃, attacked in water by OH⁻ with N(CH₃)₄⁺, with 3 further water molecules", "context": "The cluster is a free molecule that stands for one site of germanium, with no lattice to hold it. The etchant is met in concentrated TMAH. Clusters and etchants are crossed systematically, so this needn't be a workable etch, and one step's rate isn't a film's etch rate.", "cluster_smiles": "[GeH3][Ge:1]([GeH3])([GeH3])[GeH3:2]", "etchant_smiles": "[OH-:3].C[N+](C)(C)C", "numbered_atoms": "1 is the centre, 2 leaves it, and 3 or an atom like it attacks. Protons on N, O, S and halogens are free to move, so the names are of the starting forms.", "total_charge": 0, "method": {"search": "A learned potential (OrbMol-v2), with a correction for the solvent that we fitted to DFT, searched at random for the complexes, intermediates and saddles, with protons passing directly or by way of the other molecules. It kept only paths on which the named etchant breaks the named bond, though a water may bind the centre too, and which leave the cluster's other bonds whole. So an attack by another of the molecules, on another bond or on a capping group may be faster. Most of that search ran on a quicker network that we taught to copy the potential, which then refined the lowest. All structures are closed shells, so no path by way of radicals, or of the solid's own electrons and holes, was searched.", "structures_and_vibrations": "B3LYP-D4 in PySCF, in a C-PCM continuum of water with SMD's radii (but at least 2 Å for metals), then converged the lowest candidates, followed each saddle downhill to both its ends by relaxations in short steps, and gave the vibrations, by differences of its forces. Its basis is def2-SVP on H to F, and def2-TZVP on heavier atoms without the main groups' f functions, with diffuse functions on N, chalcogens and halogens. Every structure, vibration and energy here is from DFT or beyond. ", "energies": "Final energies are single points by PySCF, in the def2-TZVPD basis with density fitting, in SMD's continuum of water at 25 °C, with SMD18's radii for Br and I and at least 2 Å for each metal. Elements past Kr have def2's scalar-relativistic core potentials, and there is no other relativity, no spin–orbit coupling and no counterpoise correction. The second continuum is C-PCM, with 1.2 times the van der Waals radii (1.32 Å for H, and at least 2.4 Å for metals) and no surface tensions. The values in a vacuum are on the same structures. There most ions with two or more negative charges don't bind their last electrons, which only the basis holds in.", "charges_and_bond_orders": "Charges, Wiberg's bond orders (both in intrinsic atomic orbitals) and frontier levels are ωB97M-V's in SMD. Atoms are numbered by their lines in that point's own structure, and angles are in degrees.", "free_energies": "A free energy adds to each method's energy the zero-point and thermal terms of a rigid rotor and harmonic oscillator, with Grimme's free-rotor entropy for soft modes, at 1 mol/L. Each state is the lowest arrangement that was found for it, with no symmetry number or entropy of conformers, so values are for one bond. Changes of conformer and of hydrogen bonds, the moves of protons away from an intermediate's centre or within the reactants' and products' complexes, and a metal's uptake of water are all taken to be fast.", "barriers_and_rates": "The barrier is the largest rise in free energy along the path, from the separate reactants, their complex, or any intermediate that is reached before that rise's top. B3LYP-D4, with estimated thermal terms, judges which minima off the path are so reached. But where such a minimum seemed deep enough to raise the barrier, and its way in lay within about 30 kJ/mol of that top, ωB97M-V at 25 °C settles it for all methods. Every method's barrier is along the path that is lowest by ωB97M-V, which needn't be its own lowest. Rates are Eyring's, with no tunnelling or recrossing. The continuum is that of pure water at 25 °C at every temperature, which is a rough stand-in for a hot or concentrated bath, and its own entropy is counted in the energy. Bringing molecules together costs a gas's entropy here, so a barrier from the separate reactants probably grows too fast with temperature, by roughly 15 kJ/mol in 100 K, and these rates give no reliable activation energy."}, "known_errors": "These calculations missed their check against measurements, in every method. On 31 measured rates of molecules in water, ωB97M-V's barriers are 13 kJ/mol (17%) off on average, which is over a hundredfold in rate. It orders 49 of 53 clearly different pairs of molecules' rates rightly, but its differences are about as far off as the measured ones are large. Against 19 etch rates of Si, Ge and their compounds, each taken as one site's barrier, it's 27 kJ/mol (30%) off, and orders only 16 of 21 clear pairs rightly, so it doesn't predict selectivities. Its 22 activation energies are 30 kJ/mol (51%) too low on average. No molecule tested an oxidation, fluoride's attack on Si, or any bond of Si or Ge but Si–O, and nothing tested HfO₂, ZrO₂, a low-k film or any III–V compound but AlN. For bonds of Ge, ωB97M-V rightly makes SiGe slower than Si in TMAH, but with a barrier 40 kJ/mol (46%) too high. That of Ge in H₂O₂ is 57 (83%) too high, which wrongly makes it slower than Si there, though it really etches far faster. Water's own path also runs in such a bath, so a barrier above water's doesn't mean that this etchant slows the step. In our own tests, three new searches in place of the one, with an earlier and less thorough way of following them up, moved 102 barriers by 4 kJ/mol (6%) on average, 13 of them by over 10, and by at most 26. Converging and vibrating the structures again in a triple-zeta basis on every atom moved 21 smaller cases' barriers by 1.2 kJ/mol (1.4%) on average, and by at most 4. The forces leave out the grid's response. Adding it, on a finer grid, moved 34 structures' free energies by 0.3 kJ/mol on average (0.4% of a typical barrier), and by at most 3.", "separate_reactants": {"about": "The zero of every level is the cluster alone at 1 mol/L, and the etchant together with its waters at 1 mol/L, each in the continuum. That leaves out the coming together of C₄H₁₂N⁺ and OH⁻ from a dilute bath, whose free energy is +6 kJ/mol by ωB97M-V at 1 mol/L, from three waters round each.", "cluster": {"centre": "Ge2", "centre's_charge": -0.1, "centre's_neighbours": [{"atoms": "Ge2–Ge5", "group": "GeH₃, which leaves", "length_ang": 2.438, "bond_order": 0.98, "charge": 0.29}, {"atoms": "Ge2–Ge1", "group": "GeH₃", "length_ang": 2.438, "bond_order": 0.98, "charge": 0.29, "angle_from_the_leaving_atom": 110}, {"atoms": "Ge2–Ge3", "group": "GeH₃", "length_ang": 2.438, "bond_order": 0.98, "charge": 0.29, "angle_from_the_leaving_atom": 110}, {"atoms": "Ge2–Ge4", "group": "GeH₃", "length_ang": 2.438, "bond_order": 0.98, "charge": 0.29, "angle_from_the_leaving_atom": 109}], "highest_filled_eV": -9.221, "lowest_empty_eV": 1.117}, "etchant_with_its_waters": {"molecules": "C₄H₁₂N⁺ + OH⁻ + 3 H₂O", "highest_filled_eV": -9.823}}, "mechanism": "direct: no adduct of the new group was found to lie on the path", "lowest_path_found": [{"point": "the reactants' complex", "molecules": "Ge₅H₁₂ + C₄H₁₂N⁺ + OH⁻ + 3 H₂O", "free_energy_at_25_C_kJ_per_mol": {"ωB97M-V": 20.4, "PBE0-D3(BJ)": 19.4, "r²SCAN-D4": 25.3, "LC-ωPBE-D3(BJ)": 18.1, "ωB97M-V in C-PCM": 39.9}, "energy_without_thermal_terms_by_ωB97M-V_kJ_per_mol": -33.5, "centre": "Ge2", "centre's_charge": -0.1, "centre's_neighbours": [{"atoms": "Ge2–Ge5", "group": "GeH₃, which leaves", "length_ang": 2.441, "bond_order": 0.98, "charge": 0.29}, {"atoms": "Ge2–Ge1", "group": "GeH₃", "length_ang": 2.439, "bond_order": 0.98, "charge": 0.29, "angle_from_the_leaving_atom": 108}, {"atoms": "Ge2–Ge3", "group": "GeH₃", "length_ang": 2.44, "bond_order": 0.98, "charge": 0.29, "angle_from_the_leaving_atom": 107}, {"atoms": "Ge2–Ge4", "group": "GeH₃", "length_ang": 2.442, "bond_order": 0.98, "charge": 0.28, "angle_from_the_leaving_atom": 108}], "imaginary_modes_counted_as_real_per_cm": ["11i"]}, {"point": "held point 1", "what": "No lower saddle was found for this part, in which Ge2–O6 forms and Ge2–Ge5 breaks. In its place this is the structure relaxed with Ge2–Ge5 held apart, from which DFT falls to the bonded side when it's let go.", "force_left_on_that_bond_eV_per_ang": 0.1, "free_energy_at_25_C_kJ_per_mol": {"ωB97M-V": 90.9, "PBE0-D3(BJ)": 102.7, "r²SCAN-D4": 105.3, "LC-ωPBE-D3(BJ)": 111.5, "ωB97M-V in C-PCM": 90.3}, "energy_without_thermal_terms_by_ωB97M-V_kJ_per_mol": 30.5, "centre": "Ge2", "centre's_charge": 0.41, "centre's_neighbours": [{"atoms": "Ge2–Ge5", "group": "GeH₃, which leaves", "length_ang": 3.997, "bond_order": 0.05, "charge": -0.44}, {"atoms": "Ge2–Ge1", "group": "GeH₃", "length_ang": 2.447, "bond_order": 0.96, "charge": 0.27, "angle_from_the_leaving_atom": 78}, {"atoms": "Ge2–Ge3", "group": "GeH₃", "length_ang": 2.448, "bond_order": 0.96, "charge": 0.27, "angle_from_the_leaving_atom": 71}, {"atoms": "Ge2–Ge4", "group": "GeH₃", "length_ang": 2.444, "bond_order": 0.97, "charge": 0.27, "angle_from_the_leaving_atom": 84}, {"atoms": "Ge2–O6", "group": "OH", "length_ang": 1.888, "bond_order": 0.66, "charge": -0.8, "hydrogen_bonds_accepted": 2, "angle_from_the_leaving_atom": 175}]}, {"point": "intermediate 1", "what": "an intermediate with the bond broken and a new group on the centre", "molecules": "Ge₄H₁₀O + C₄H₁₂N⁺ + GeH₃⁻ + 3 H₂O", "free_energy_at_25_C_kJ_per_mol": {"ωB97M-V": 83.7, "PBE0-D3(BJ)": 89.3, "r²SCAN-D4": 90.5, "LC-ωPBE-D3(BJ)": 102.0, "ωB97M-V in C-PCM": 85.5}, "energy_without_thermal_terms_by_ωB97M-V_kJ_per_mol": 19.9, "centre": "Ge2", "centre's_charge": 0.43, "centre's_neighbours": [{"atoms": "Ge2–Ge5", "group": "GeH₃, which leaves", "length_ang": 4.412, "bond_order": 0, "charge": -0.4}, {"atoms": "Ge2–Ge1", "group": "GeH₃", "length_ang": 2.445, "bond_order": 0.96, "charge": 0.27, "angle_from_the_leaving_atom": 65}, {"atoms": "Ge2–Ge3", "group": "GeH₃", "length_ang": 2.449, "bond_order": 0.96, "charge": 0.26, "angle_from_the_leaving_atom": 121}, {"atoms": "Ge2–Ge4", "group": "GeH₃", "length_ang": 2.446, "bond_order": 0.96, "charge": 0.26, "angle_from_the_leaving_atom": 126}, {"atoms": "Ge2–O14", "group": "OH", "length_ang": 1.853, "bond_order": 0.71, "charge": -0.8, "hydrogen_bonds_accepted": 2, "angle_from_the_leaving_atom": 44}]}, {"point": "saddle 1", "what": "Between the two ends of its descents, H45 moves from O14 to Ge5.", "unstable_mode_per_cm": "1343i", "that_mode_mostly_changes": ["O14–H45", "Ge5–H45"], "free_energy_at_25_C_kJ_per_mol": {"ωB97M-V": 110.1, "PBE0-D3(BJ)": 106.8, "r²SCAN-D4": 98.5, "LC-ωPBE-D3(BJ)": 118.0, "ωB97M-V in C-PCM": 106.9}, "energy_without_thermal_terms_by_ωB97M-V_kJ_per_mol": 57.8, "centre": "Ge2", "centre's_charge": 0.45, "centre's_neighbours": [{"atoms": "Ge2–Ge5", "group": "GeH₄, which leaves", "length_ang": 4.227, "bond_order": 0, "charge": -0.05}, {"atoms": "Ge2–Ge1", "group": "GeH₃", "length_ang": 2.451, "bond_order": 0.95, "charge": 0.23, "angle_from_the_leaving_atom": 69}, {"atoms": "Ge2–Ge3", "group": "GeH₃", "length_ang": 2.453, "bond_order": 0.95, "charge": 0.24, "angle_from_the_leaving_atom": 124}, {"atoms": "Ge2–Ge4", "group": "GeH₃", "length_ang": 2.453, "bond_order": 0.95, "charge": 0.23, "angle_from_the_leaving_atom": 124}, {"atoms": "Ge2–O14", "group": "O", "length_ang": 1.806, "bond_order": 0.82, "charge": -0.89, "hydrogen_bonds_accepted": 3, "angle_from_the_leaving_atom": 41}], "other_changing_bonds": [{"atoms": "Ge5–H45", "length_ang": 1.769, "bond_order": 0.63}, {"atoms": "O14–H45", "length_ang": 1.329, "bond_order": 0.32}], "other_imaginary_modes_counted_as_real_per_cm": ["45i"]}, {"point": "the products' complex", "molecules": "Ge₄H₉O⁻ + C₄H₁₂N⁺ + GeH₄ + 3 H₂O", "free_energy_at_25_C_kJ_per_mol": {"ωB97M-V": 40.2, "PBE0-D3(BJ)": 50.9, "r²SCAN-D4": 42.3, "LC-ωPBE-D3(BJ)": 41.9, "ωB97M-V in C-PCM": 44.9}, "energy_without_thermal_terms_by_ωB97M-V_kJ_per_mol": -8.9, "centre": "Ge2", "centre's_charge": 0.48, "centre's_neighbours": [{"atoms": "Ge2–Ge5", "group": "GeH₄, which leaves", "length_ang": 5.287, "bond_order": 0, "charge": 0.39}, {"atoms": "Ge2–Ge1", "group": "GeH₃", "length_ang": 2.458, "bond_order": 0.94, "charge": 0.22}, {"atoms": "Ge2–Ge3", "group": "GeH₃", "length_ang": 2.454, "bond_order": 0.94, "charge": 0.22}, {"atoms": "Ge2–Ge4", "group": "GeH₃", "length_ang": 2.454, "bond_order": 0.94, "charge": 0.21}, {"atoms": "Ge2–O13", "group": "O", "length_ang": 1.785, "bond_order": 0.88, "charge": -0.95, "hydrogen_bonds_accepted": 3}]}], "barrier": {"at_25_C_kJ_per_mol": {"ωB97M-V": 110.1, "PBE0-D3(BJ)": 106.8, "r²SCAN-D4": 105.3, "LC-ωPBE-D3(BJ)": 118.0, "ωB97M-V in C-PCM": 106.9}, "range_over_the_methods_kJ_per_mol": 12.7, "that_range_as_percent_of_ωB97M-V's_barrier": 12, "by_ωB97M-V_it_runs": "from the separate reactants to saddle 1", "its_parts_by_ωB97M-V_kJ_per_mol": {"energy_in_a_vacuum": 8.2, "the_continuum": 49.6, "zero_point_energy": -6.0, "thermal_enthalpy": 0.2, "minus_T_times_entropy": 58.0}, "the_same_rise_by_the_structures'_B3LYP-D4_kJ_per_mol": 112.4}, "rates": [{"celsius": 25, "barrier_by_ωB97M-V_kJ_per_mol": 110.1, "log10_of_the_rate_per_second_with_1_mol_per_L_of_etchant_with_its_parts_together": {"ωB97M-V": -6.5, "PBE0-D3(BJ)": -5.9, "r²SCAN-D4": -5.7, "LC-ωPBE-D3(BJ)": -7.9, "ωB97M-V in C-PCM": -5.9}}, {"celsius": 80, "barrier_by_ωB97M-V_kJ_per_mol": 120.9, "log10_of_the_rate_per_second_with_1_mol_per_L_of_etchant_with_its_parts_together": {"ωB97M-V": -5.0, "PBE0-D3(BJ)": -4.5, "r²SCAN-D4": -4.2, "LC-ωPBE-D3(BJ)": -6.2, "ωB97M-V in C-PCM": -4.5}}], "net_reaction": {"about": "That bond's reaction with the neutral reagent, between separate molecules in the continuum with no explicit water, each at 1 mol/L but for water, which is pure. Against eight measured equilibria, ωB97M-V's net reactions are 28 kJ/mol (109%) too favourable for the four in which HF replaces a borate's OH, and 6 (47%) off on average for the rest.", "smiles": "O + [GeH3][Ge]([GeH3])([GeH3])[GeH3] >> [GeH4] + [OH][Ge]([GeH3])([GeH3])[GeH3]", "free_energy_at_25_C_kJ_per_mol": {"ωB97M-V": 22.0, "PBE0-D3(BJ)": 34.6, "r²SCAN-D4": 22.4, "LC-ωPBE-D3(BJ)": 29.0, "ωB97M-V in C-PCM": 23.1}, "energy_without_thermal_terms_by_ωB97M-V_kJ_per_mol": 44.4}, "starts_in_the_search": 8972, "series": ["Ge–GeH₃, with H or GeH₃ on the centre, in which what changes is the number of GeH₃ groups on the centre", "Ge–GeH₃, with OH or GeH₃ on the centre, in which what changes is the number of GeH₃ groups on the centre", "Ge–GeH₃, with F or GeH₃ on the centre, in which what changes is the number of GeH₃ groups on the centre", "Ge–GeH₃, with GeH₃ or OGeH₃ on the centre, in which what changes is the number of OGeH₃ groups on the centre", "Ge(GeH₃)₃–GeH₃ with each etchant"], "structures_ang": {"the separate cluster": ["Ge 1.900 -1.438 0.512", "Ge -0.003 -0.001 0.003", "Ge -2.070 -1.262 0.287", "Ge 0.167 0.778 -2.301", "Ge 0.001 1.920 1.503", "H 1.839 -1.941 1.971", "H 1.923 -2.671 -0.418", "H 3.230 -0.673 0.327", "H -2.196 -1.788 1.734", "H -2.112 -2.474 -0.669", "H -3.300 -0.376 -0.009", "H 0.114 -0.409 -3.287", "H -0.993 1.739 -2.645", "H 1.496 1.531 -2.528", "H 1.305 2.733 1.352", "H -1.187 2.859 1.193", "H -0.115 1.471 2.976"], "the reactants' complex": ["Ge -1.626 -2.879 1.284", "Ge -1.060 -1.024 2.762", "Ge -1.775 1.103 1.803", "Ge 1.331 -1.059 3.258", "Ge -2.261 -1.317 4.868", "O -1.385 2.884 -2.068", "C 0.910 -0.375 -0.933", "N 1.990 0.664 -0.907", "C 3.290 0.026 -0.521", "C 1.639 1.725 0.092", "C 2.122 1.283 -2.266", "O 0.101 -0.814 -4.624", "O -1.685 0.777 -3.587", "O -2.715 -0.823 -1.785", "H -0.757 -2.870 0.010", "H -3.109 -2.815 0.862", "H -1.395 -4.224 2.010", "H -3.258 1.362 2.147", "H -0.941 2.275 2.362", "H -1.641 1.110 0.269", "H 1.593 -1.900 4.527", "H 1.869 0.366 3.511", "H 2.142 -1.681 2.104", "H -1.937 -0.172 5.853", "H -3.789 -1.326 4.639", "H -1.871 -2.649 5.544", "H -1.502 2.067 -2.662", "H 0.813 -0.802 0.071", "H -0.028 0.103 -1.232", "H 1.190 -1.151 -1.654", "H 3.177 -0.418 0.474", "H 3.529 -0.748 -1.259", "H 4.068 0.799 -0.511", "H 0.694 2.187 -0.211", "H 2.444 2.469 0.107", "H 1.533 1.255 1.076", "H 2.904 2.050 -2.224", "H 1.159 1.730 -2.539", "H 2.396 0.497 -2.979", "H -0.583 -0.170 -4.230", "H 0.941 -0.335 -4.598", "H -1.461 2.539 -1.165", "H -2.362 0.974 -4.250", "H -2.328 -0.196 -2.484", "H -2.367 -0.495 -0.943"], "held point 1": ["Ge -0.710 2.669 1.490", "Ge -1.325 1.822 -0.722", "Ge -3.725 1.501 -1.083", "Ge 0.061 0.040 -1.657", "Ge -2.654 -1.078 1.686", "O -0.856 3.234 -1.884", "C 1.387 -0.968 1.925", "N 1.643 -2.434 2.112", "C 3.111 -2.663 2.308", "C 0.894 -2.921 3.316", "C 1.178 -3.182 0.899", "O -1.550 2.738 -4.533", "O 1.731 3.146 -2.706", "O 1.147 2.063 -5.170", "H -0.074 4.068 1.305", "H -1.952 2.815 2.391", "H 0.316 1.765 2.196", "H -4.541 1.890 0.165", "H -4.173 2.404 -2.257", "H -4.048 0.039 -1.452", "H -0.408 -1.337 -1.161", "H -0.049 0.076 -3.195", "H 1.540 0.237 -1.269", "H -2.344 -2.470 0.948", "H -2.449 -1.689 3.159", "H -4.245 -1.308 1.695", "H 1.431 2.411 -4.288", "H 1.944 -0.625 1.046", "H 1.722 -0.439 2.824", "H 0.311 -0.818 1.772", "H 3.280 -3.738 2.446", "H 3.641 -2.303 1.418", "H 3.435 -2.108 3.197", "H -0.175 -2.737 3.158", "H 1.251 -2.370 4.194", "H 1.087 -3.994 3.434", "H 1.382 -4.248 1.050", "H 0.103 -3.010 0.777", "H 1.725 -2.805 0.027", "H -1.382 2.941 -3.585", "H -1.163 4.092 -1.551", "H 2.161 2.495 -2.131", "H 0.807 3.220 -2.352", "H 1.197 1.099 -5.078", "H -0.664 2.479 -4.864"], "intermediate 1": ["Ge -0.037 -2.590 -2.148", "Ge 1.555 -0.886 -1.414", "Ge 1.170 1.308 -2.432", "Ge 3.867 -1.587 -1.799", "Ge -1.095 -2.425 1.761", "O 3.498 -1.784 1.841", "C -3.598 0.968 1.505", "N -2.734 1.430 0.371", "C -1.334 1.643 0.866", "C -2.726 0.387 -0.706", "C -3.272 2.714 -0.180", "O 2.040 1.772 1.360", "O 4.631 0.800 1.901", "O 1.423 -0.705 0.426", "H 0.236 -2.874 -3.642", "H 0.159 -3.900 -1.360", "H -1.497 -2.127 -2.002", "H -0.325 1.663 -2.535", "H 1.762 1.288 -3.858", "H 1.881 2.421 -1.633", "H 4.857 -0.517 -1.296", "H 4.168 -2.913 -1.067", "H 4.098 -1.797 -3.310", "H -1.858 -1.983 3.099", "H -2.432 -2.782 0.960", "H -0.831 -3.927 2.251", "H 2.733 -1.448 1.307", "H -3.592 1.739 2.284", "H -4.616 0.814 1.127", "H -3.189 0.028 1.894", "H -0.956 0.690 1.253", "H -1.355 2.401 1.657", "H -0.717 1.981 0.027", "H -3.755 0.235 -1.052", "H -2.321 -0.541 -0.287", "H -2.091 0.739 -1.526", "H -3.270 3.465 0.620", "H -4.294 2.539 -0.538", "H -2.627 3.035 -1.007", "H 2.000 2.350 0.583", "H 1.746 0.887 1.021", "H 4.374 -0.148 1.897", "H 3.780 1.254 1.711", "H 3.925 -2.442 1.271", "H 0.616 -1.175 0.798"], "saddle 1": ["Ge -0.034 -2.523 -2.176", "Ge 1.534 -0.839 -1.332", "Ge 1.183 1.328 -2.428", "Ge 3.821 -1.588 -1.803", "Ge -0.875 -2.347 1.797", "O 3.319 -1.843 1.826", "C -3.604 0.936 1.480", "N -2.737 1.422 0.359", "C -1.354 1.684 0.875", "C -2.677 0.377 -0.715", "C -3.307 2.687 -0.206", "O 2.028 1.725 1.359", "O 4.558 0.680 1.986", "O 1.362 -0.676 0.459", "H 0.282 -2.797 -3.665", "H 0.111 -3.859 -1.415", "H -1.510 -2.082 -2.088", "H -0.307 1.698 -2.584", "H 1.807 1.299 -3.842", "H 1.868 2.468 -1.640", "H 4.863 -0.545 -1.340", "H 4.135 -2.916 -1.074", "H 4.027 -1.820 -3.317", "H -1.549 -1.747 3.083", "H -2.139 -2.747 0.957", "H -0.413 -3.753 2.327", "H 2.576 -1.441 1.280", "H -3.639 1.711 2.254", "H -4.609 0.744 1.085", "H -3.168 0.014 1.881", "H -0.949 0.748 1.273", "H -1.412 2.445 1.662", "H -0.734 2.039 0.045", "H -3.692 0.203 -1.088", "H -2.264 -0.541 -0.284", "H -2.027 0.741 -1.518", "H -3.341 3.440 0.589", "H -4.318 2.478 -0.578", "H -2.661 3.024 -1.025", "H 2.017 2.302 0.581", "H 1.733 0.829 1.008", "H 4.265 -0.258 1.950", "H 3.732 1.168 1.766", "H 3.733 -2.493 1.239", "H 0.368 -1.373 1.000"], "the products' complex": ["Ge 0.142 -4.181 2.320", "Ge 0.011 -1.944 1.308", "Ge -0.912 -0.409 2.986", "Ge 2.280 -1.309 0.621", "Ge 2.801 2.457 2.198", "O 0.182 -2.057 -2.421", "C -1.496 1.499 -2.599", "N -0.394 2.120 -1.794", "C 0.932 1.676 -2.335", "C -0.491 3.613 -1.874", "C -0.519 1.687 -0.365", "O -2.268 -4.308 -0.453", "O -1.058 -2.005 -0.119", "O -3.281 -0.647 0.072", "H 0.529 -5.251 1.271", "H 1.205 -4.232 3.444", "H -1.205 -4.616 2.943", "H -2.275 -0.931 3.500", "H -1.141 1.018 2.444", "H 0.028 -0.300 4.209", "H 2.801 -2.294 -0.455", "H 2.366 0.109 0.023", "H 3.256 -1.373 1.818", "H 4.159 1.735 2.201", "H 2.519 3.014 0.792", "H 1.692 1.471 2.594", "H -0.279 -2.028 -1.519", "H -1.408 0.410 -2.525", "H -1.391 1.823 -3.641", "H -2.456 1.833 -2.188", "H 0.984 0.583 -2.270", "H 1.724 2.131 -1.730", "H 1.008 2.003 -3.379", "H -1.465 3.919 -1.472", "H 0.321 4.045 -1.278", "H -0.398 3.914 -2.924", "H 0.297 2.137 0.210", "H -0.455 0.595 -0.325", "H -1.489 2.024 0.017", "H -1.592 -4.986 -0.312", "H 2.840 3.621 3.207", "H -1.782 -3.431 -0.309", "H 1.110 -2.239 -2.214", "H -2.402 -1.148 0.007", "H -3.030 0.255 0.314"]}, "run_times": ["search by a learned potential (OrbMol-v2) plus a model of solvation (45 atoms): 1,323 s on 32 vCPUs (AMD EPYC).", "convergence of saddles, with the descents to their ends, by B3LYP-D4 in C-PCM water, in PySCF, 2 runs (45 atoms): 2,528 to 4,801 s each on 16 vCPUs (AMD EPYC).", "relaxation of the lowest candidates by B3LYP-D4 in C-PCM water, in PySCF, 3 runs (45 atoms): 3,100 to 4,881 s each on 16 vCPUs (Intel Xeon).", "vibrations by B3LYP-D4 in C-PCM water, in PySCF, 10 runs (45 atoms): 1,614 to 4,049 s each on 32 vCPUs (AMD EPYC, Intel Xeon).", "search by a learned potential (OrbMol-v2) plus a model of solvation, 3 runs (15 to 28 atoms): 31 to 2,044 s each on 16 vCPUs (AMD EPYC).", "relaxation of the lowest candidates by B3LYP-D4 in C-PCM water, in PySCF, 3 runs (15 to 28 atoms): 80 to 419 s each on 8 vCPUs (AMD EPYC).", "vibrations by B3LYP-D4 in C-PCM water, in PySCF, 3 runs (15 to 28 atoms): 257 to 659 s each on 16 vCPUs (AMD EPYC).", "search by a learned potential (OrbMol-v2) plus a model of solvation, 2 runs (3 to 5 atoms): 10 to 15 s each on 4 vCPUs (AMD EPYC).", "relaxation of the lowest candidates by B3LYP-D4 in C-PCM water, in PySCF, 2 runs (3 to 5 atoms): 17 to 34 s each on 4 vCPUs (AMD EPYC).", "vibrations by B3LYP-D4 in C-PCM water, in PySCF, 2 runs (3 to 5 atoms): 7 to 17 s each on 4 vCPUs (AMD EPYC).", "def2-TZVPD single points in PySCF, in four functionals in SMD water, and in ωB97M-V also in C-PCM and a vacuum, 5 runs (45 atoms): 1,239 to 1,763 s each on 16 vCPUs (AMD EPYC, Intel Xeon).", "def2-TZVPD single points in PySCF, in four functionals in SMD water, and in ωB97M-V also in C-PCM and a vacuum, 5 runs (3 to 28 atoms): 18 to 758 s each on 4 vCPUs (AMD EPYC)."]}